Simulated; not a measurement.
{"material": "amorphous SiO₂/largely crystalline HfO₂ with an oxide layer of 50% Be and 50% In", "family": "dipole layers between amorphous silica and largely crystalline hafnia", "design": {"dopant": "Be", "codopant": "In", "share": 50}, "added_cations_1e14_per_cm2": {"Be": 3.63, "In": 3.63}, "method": "Learned potentials made this structure. NEP89 quenched the two films, and PET-MAD relaxed them, and then, with every mass set to 25 u, melted the middle of the stack at 5000 K, held it at 3200 K for 4.5 ps, cooled it to 1400 K in 9 ps and then to 100 K, and relaxed it. r²SCAN at 500 eV (PAW, Γ point, dipole correction) then relaxed it for up to 12 steps, towards 0.12 eV/Å. Atoms tagged 0 stayed where the potentials put them, and those tagged 2 moved as one body. The undoped stacks' and crystalline oxides' values were calculated beforehand in the DFT code, with the same PAW files. A threshold shift is the vacuum step of a blank, which is the same stack with a layer of HfO₂, less this stack's.", "check_against_measurements": "This method missed its check: for six elements, differences between mean shifts were 0.32 V off, where 0.25 was allowed and predicting no change gives 0.44. That supports a large change's direction, and not its size. The other quantities are unchecked. No measured shift was compared for Be. No measured shift was compared for In.", "limits": "There is no silicon channel, gate metal or fixed charge, and the layer was put at the interface by hand. The potentials have no explicit long-range electrostatics. PET-MAD's energies favour large dipoles more than r²SCAN's do, so it probably exaggerates differences between layers. The slab's free faces can set its gap. The melt's height is fixed by an assumed volume for each oxide, which the added thickness mostly repeats.", "note": "This is one small glass. Its step scatters from glass to glass by 0.6 to 1.2 V, depending on the layer, so only the mean of many is a prediction. A state's shares are as the DFT code divides it among the atoms, and another division would give other shares.", "zero_of_the_shifts": "The blank only adds HfO₂ to HfO₂, which should shift nothing, yet its vacuum step lies 0.26 ± 0.05 V from that of the stack with no layer, for an unknown cause. So the zero of these shifts is unsure by about that much, and those from the blank were mostly more negative than the measured ones. This layer's mean shift is negative from the blank and positive from the stack with no layer, so the calculation doesn't show which way it moves a threshold.", "threshold_shift_of_all_cells_V": {"mean": -0.078, "standard_error": 0.077, "cells": 125, "mean_from_the_stack_with_no_layer": 0.182}, "r2SCAN": {"vacuum_step_hafnia_less_silica_eV": -2.163, "slab_gap_eV": 3.829, "highest_filled_state_shares": {"Si": 0.04, "O": 0.94, "Hf": 0.0, "Be": 0.02, "In": 0.0}, "lowest_empty_state_shares": {"Si": 0.03, "O": 0.55, "Hf": 0.06, "Be": 0.01, "In": 0.35}, "threshold_shift_V": -0.142, "largest_force_left_eV_per_angstrom": 0.093, "dopants": {"Be": {"effective_coordination_number": 3.09, "oxygen_bond_angstrom": 1.554, "share_of_its_oxygens_on_Si": 0.75, "share_of_its_oxygens_on_Hf": 0.42}, "In": {"effective_coordination_number": 4.7, "oxygen_bond_angstrom": 2.112, "share_of_its_oxygens_on_Si": 0.44, "share_of_its_oxygens_on_Hf": 0.78}}, "Si_O_Si_bridges": 39, "oxygens_on_one_Si": 18, "O_O_bonds": 0}, "structure_from_the_learned_potentials": {"cell_angstrom": [10.5, 10.5, 28.0], "elements": "Si O Si Si Si O O Si O O Si O O O O O Si O Si O O O O Si O Si Si O O O O Si O O O Si Si Si O O O Si Si Si Si O Si O O O O O O Si O O Si O O O O O O O O O Si O O Si O O Hf Hf O O O O Hf O Hf O O O O O O O Hf O O O O Hf Hf O O O Hf Hf O O Hf Hf O O O Hf O O O O O O O Hf Hf O Hf O O O O O O O O Hf O Hf O Hf Hf O O Hf O Hf O Hf O Hf Hf O O O Be O O O In Be O Be Be In In O O O In O", "tags": "000101000001100001110101011000110100001110110110101011000011010011101011212221211122111211212222122122212211221122212211112211121211211221221111111111111111111111", "positions_angstrom": [[4.517, 4.554, 6.026], [3.075, 4.313, 6.72], [4.161, 9.939, 6.043], [6.62, 8.643, 11.682], [8.043, 7.101, 6.109], [4.101, 0.835, 10.12], [4.951, 3.144, 5.37], [3.866, 0.668, 8.524], [1.1, 3.578, 8.386], [8.564, 9.489, 8.475], [5.426, 1.963, 6.387], [9.278, 0.146, 10.934], [1.131, 1.349, 11.54], [9.339, 2.092, 8.114], [1.422, 2.11, 6.279], [8.844, 5.83, 5.512], [1.598, 0.598, 6.86], [7.287, 9.355, 12.973], [4.813, 0.532, 11.551], [7.642, 8.559, 10.481], [9.036, 8.365, 6.171], [7.627, 3.312, 13.045], [6.899, 2.22, 6.952], [0.043, 4.866, 14.385], [2.257, 0.732, 8.338], [6.493, 5.836, 10.986], [8.984, 9.295, 10.032], [7.51, 6.721, 7.607], [4.508, 1.939, 7.741], [8.569, 0.456, 6.218], [0.691, 9.554, 12.549], [0.096, 8.075, 12.016], [5.689, 4.797, 7.133], [5.469, 4.624, 11.431], [2.621, 10.382, 5.824], [6.006, 6.187, 7.905], [9.541, 4.578, 6.228], [8.461, 1.982, 6.733], [6.065, 7.138, 11.889], [5.958, 6.1, 9.484], [10.246, 8.338, 10.423], [9.264, 9.726, 7.007], [6.375, 2.4, 13.248], [2.841, 6.963, 12.217], [1.624, 3.633, 6.833], [1.107, 4.116, 13.335], [10.423, 0.46, 12.057], [5.227, 0.574, 5.572], [7.957, 5.386, 11.309], [0.638, 4.596, 5.969], [3.094, 3.577, 11.578], [5.017, 7.252, 7.185], [9.358, 7.751, 12.904], [6.885, 8.746, 14.441], [9.304, 4.631, 7.862], [4.519, 5.859, 5.035], [5.155, 7.275, 5.558], [0.322, 10.137, 7.052], [3.065, 4.857, 15.642], [6.692, 1.321, 14.485], [6.736, 7.377, 5.174], [9.186, 5.303, 13.609], [4.384, 8.617, 5.137], [4.37, 9.854, 7.683], [0.746, 6.129, 15.076], [9.89, 3.598, 10.326], [3.923, 4.949, 11.501], [8.979, 3.137, 5.711], [3.324, 8.287, 12.865], [10.008, 3.449, 8.746], [4.037, 0.332, 13.005], [1.239, 6.935, 12.094], [3.572, 2.779, 21.445], [1.968, 6.512, 18.813], [8.815, 1.368, 20.959], [3.574, 1.407, 22.919], [1.825, 3.897, 21.142], [3.502, 7.854, 19.261], [0.073, 2.782, 21.44], [7.013, 2.506, 19.283], [5.325, 1.371, 18.652], [3.356, 6.293, 10.766], [5.32, 1.368, 20.959], [3.57, 6.666, 22.89], [10.458, 9.968, 15.652], [0.146, 7.51, 19.14], [2.71, 1.927, 14.705], [1.827, 9.154, 21.131], [5.371, 6.53, 18.843], [3.75, 0.049, 18.889], [7.072, 4.227, 22.963], [1.422, 5.031, 17.528], [3.569, 4.224, 22.965], [0.075, 8.037, 21.411], [5.32, 5.375, 22.528], [8.821, 3.894, 21.148], [6.878, 5.414, 18.428], [3.578, 9.463, 22.949], [8.825, 0.112, 22.536], [10.494, 8.762, 17.265], [5.32, 3.895, 21.153], [0.074, 4.227, 22.957], [7.075, 8.033, 21.415], [3.091, 3.755, 14.03], [0.072, 6.667, 22.882], [5.318, 6.622, 20.937], [3.58, 2.537, 19.305], [8.616, 6.319, 18.801], [5.33, 9.151, 21.134], [1.824, 6.626, 20.932], [1.509, 9.875, 18.062], [1.75, 2.326, 17.316], [7.07, 1.409, 22.92], [0.076, 9.464, 22.949], [0.074, 1.408, 22.91], [8.589, 1.264, 18.872], [3.576, 8.034, 21.412], [7.07, 6.667, 22.891], [4.673, 0.958, 15.248], [3.76, 5.357, 18.664], [7.082, 7.845, 19.329], [9.563, 4.665, 18.532], [8.816, 6.623, 20.933], [7.079, 9.464, 22.954], [4.765, 2.311, 16.845], [5.335, 7.916, 17.365], [6.896, 0.042, 18.937], [1.824, 5.375, 22.521], [8.744, 7.577, 17.242], [7.07, 2.781, 21.446], [0.029, 2.128, 19.247], [7.122, 9.062, 17.607], [8.822, 5.375, 22.523], [3.117, 10.076, 15.679], [9.136, 9.939, 18.127], [5.327, 0.113, 22.538], [1.828, 1.37, 20.957], [10.486, 3.406, 17.375], [8.825, 9.152, 21.131], [1.828, 0.113, 22.535], [7.337, 7.218, 14.518], [1.959, 1.136, 18.895], [3.598, 9.136, 17.442], [5.351, 9.531, 11.27], [5.311, 9.189, 14.544], [5.959, 1.629, 11.861], [8.587, 6.787, 13.746], [2.058, 7.502, 17.002], [5.388, 10.428, 16.964], [8.966, 1.943, 16.989], [1.462, 0.269, 14.517], [8.283, 4.555, 12.534], [10.219, 3.71, 15.458], [4.244, 9.301, 13.426], [1.847, 5.941, 16.136], [1.063, 3.338, 11.36], [3.352, 3.746, 17.437], [4.972, 2.981, 13.926], [9.99, 1.095, 13.515], [3.508, 5.624, 13.015], [8.726, 0.864, 15.172], [7.658, 9.575, 15.648]]}, "structure_after_r2SCAN": {"cell_angstrom": [10.5, 10.5, 28.0], "elements": "Si O Si Si Si O O Si O O Si O O O O O Si O Si O O O O Si O Si Si O O O O Si O O O Si Si Si O O O Si Si Si Si O Si O O O O O O Si O O Si O O O O O O O O O Si O O Si O O Hf Hf O O O O Hf O Hf O O O O O O O Hf O O O O Hf Hf O O O Hf Hf O O Hf Hf O O O Hf O O O O O O O Hf Hf O Hf O O O O O O O O Hf O Hf O Hf Hf O O Hf O Hf O Hf O Hf Hf O O O Be O O O In Be O Be Be In In O O O In O", "tags": "000101000001100001110101011000110100001110110110101011000011010011101011212221211122111211212222122122212211221122212211112211121211211221221111111111111111111111", "positions_angstrom": [[4.517, 4.554, 6.026], [3.075, 4.313, 6.72], [4.161, 9.939, 6.043], [6.291, 8.3, 11.56], [8.043, 7.101, 6.109], [4.027, 0.747, 10.123], [4.951, 3.144, 5.37], [3.866, 0.668, 8.524], [1.1, 3.578, 8.386], [8.564, 9.489, 8.475], [5.426, 1.963, 6.387], [8.906, -0.203, 11.063], [0.754, 0.907, 11.705], [9.339, 2.092, 8.114], [1.422, 2.11, 6.279], [8.844, 5.83, 5.512], [1.598, 0.598, 6.86], [6.834, 8.925, 12.965], [4.563, 0.196, 11.545], [7.324, 8.326, 10.347], [9.036, 8.365, 6.171], [7.228, 2.854, 13.307], [6.899, 2.22, 6.952], [-0.477, 4.317, 14.452], [2.257, 0.732, 8.338], [6.128, 5.459, 10.96], [8.721, 9.04, 10.018], [7.51, 6.721, 7.607], [4.508, 1.939, 7.741], [8.569, 0.456, 6.218], [0.253, 9.083, 12.666], [-0.329, 7.649, 12.024], [5.689, 4.797, 7.133], [5.03, 4.276, 11.263], [2.621, 10.382, 5.824], [6.006, 6.187, 7.905], [9.541, 4.578, 6.228], [8.461, 1.982, 6.733], [5.735, 6.802, 11.802], [5.857, 5.922, 9.45], [9.922, 8.015, 10.432], [9.264, 9.726, 7.007], [5.969, 1.937, 13.422], [2.37, 6.48, 12.134], [1.624, 3.633, 6.833], [0.658, 3.595, 13.459], [10.042, 0.012, 12.2], [5.227, 0.574, 5.572], [7.507, 4.866, 11.403], [0.638, 4.596, 5.969], [2.738, 3.064, 11.726], [5.017, 7.252, 7.185], [8.859, 7.298, 12.797], [6.338, 8.169, 14.342], [9.304, 4.631, 7.862], [4.519, 5.859, 5.035], [5.155, 7.275, 5.558], [0.322, 10.137, 7.052], [2.53, 4.266, 15.691], [6.167, 0.783, 14.61], [6.736, 7.377, 5.174], [8.758, 4.845, 13.604], [4.384, 8.617, 5.137], [4.37, 9.854, 7.683], [0.17, 5.57, 15.199], [9.787, 3.578, 10.311], [3.488, 4.474, 11.507], [8.979, 3.137, 5.711], [2.925, 7.868, 12.532], [10.008, 3.449, 8.746], [3.717, -0.1, 12.939], [0.766, 6.466, 12.162], [2.87, 1.972, 21.43], [1.3, 5.76, 18.819], [8.113, 0.561, 20.945], [2.872, 0.599, 22.905], [1.123, 3.09, 21.128], [2.834, 7.09, 19.272], [-0.629, 1.975, 21.426], [6.33, 1.733, 19.276], [4.655, 0.599, 18.648], [2.803, 5.716, 10.71], [4.619, 0.561, 20.944], [2.868, 5.859, 22.876], [9.826, 9.297, 15.687], [-0.535, 6.763, 19.113], [2.284, 1.366, 14.71], [1.125, 8.346, 21.116], [4.689, 5.768, 18.817], [3.066, -0.707, 18.855], [6.371, 3.42, 22.949], [0.808, 4.271, 17.53], [2.867, 3.417, 22.951], [-0.626, 7.23, 21.397], [4.619, 4.568, 22.514], [8.119, 3.087, 21.134], [6.202, 4.657, 18.41], [2.876, 8.656, 22.935], [8.124, -0.695, 22.522], [9.799, 8.013, 17.24], [4.618, 3.087, 21.138], [-0.627, 3.42, 22.943], [6.373, 7.226, 21.401], [2.67, 3.223, 14.048], [-0.63, 5.859, 22.868], [4.616, 5.814, 20.922], [2.868, 1.76, 19.282], [7.926, 5.573, 18.775], [4.628, 8.344, 21.119], [1.123, 5.819, 20.918], [0.835, 9.111, 18.037], [1.058, 1.528, 17.239], [6.368, 0.602, 22.906], [-0.625, 8.657, 22.935], [-0.627, 0.601, 22.896], [7.921, 0.51, 18.858], [2.875, 7.227, 21.398], [6.368, 5.86, 22.877], [4.137, 0.285, 15.243], [3.089, 4.586, 18.693], [6.387, 7.086, 19.309], [8.932, 3.947, 18.544], [8.115, 5.816, 20.919], [6.377, 8.656, 22.94], [4.147, 1.595, 16.869], [4.652, 7.17, 17.338], [6.233, -0.72, 18.927], [1.122, 4.568, 22.507], [8.053, 6.833, 17.21], [6.368, 1.973, 21.432], [-0.638, 1.385, 19.245], [6.437, 8.322, 17.573], [8.12, 4.567, 22.509], [2.527, 9.432, 15.677], [8.469, 9.19, 18.119], [4.626, -0.695, 22.523], [1.126, 0.563, 20.943], [9.826, 2.699, 17.36], [8.123, 8.344, 21.117], [1.126, -0.695, 22.52], [6.828, 6.656, 14.37], [1.266, 0.373, 18.87], [2.927, 8.388, 17.417], [5.029, 9.2, 11.141], [4.76, 8.608, 14.419], [5.728, 1.212, 11.988], [8.129, 6.303, 13.639], [1.482, 6.765, 17.032], [4.763, 9.689, 16.949], [8.337, 1.242, 16.999], [0.865, -0.183, 14.771], [7.8, 4.063, 12.643], [9.589, 3.141, 15.471], [3.804, 8.833, 13.207], [1.307, 5.292, 16.18], [0.69, 2.876, 11.479], [2.683, 2.992, 17.412], [4.553, 2.552, 13.979], [9.549, 0.603, 13.662], [3.086, 5.196, 13.005], [8.146, 0.178, 15.182], [7.036, 8.915, 15.648]]}, "run_times": ["melt and quench of 2 cells with the learned potential PET-MAD, 64 runs (162 atoms): 2,107 to 5,176 s each on 4 vCPUs (AMD EPYC, Intel Xeon).", "r²SCAN relaxation, 128 runs (162 atoms): 114 to 849 s each on 16 vCPUs (AMD EPYC, Intel Xeon).", "HSE06 single point, 4 runs (162 atoms): 663 to 802 s each on 16 vCPUs (Intel Xeon)."]}